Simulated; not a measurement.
{"formula": "Ca5Zn2In", "space_group": "I4/mcm", "property": "magnetic ground state among collinear orders", "method": {"name": "r²SCAN", "program": "dft", "known_error": "On metals with no moment on V to Ni or in an f shell in our tests, it told rightly whether a magnet has a net moment or is an antiferromagnet in 4 of 7, gave moments to 7 of 18 that have no magnetic order, and made weak magnets' moments several times too large. Its competing phases and elements may have used any of our builds. Put on one zero, their energies agreed within 0.13 meV per atom in nine of ten, but about one magnetic run in fifty ended in another state."}, "notes": ["The moments are spins alone, and a site's is that within a sphere whose radius is about 0.4 of its atom's shortest bond."], "caution": "Some of these results are doubtful; see the notes after them.", "structure": {"cell": {"a": 7.972, "c": 15.302}, "sites": [["Ca", "4c", 0, 0, 0], ["Ca", "16l", 0.1759, 0.6759, 0.1444], ["Zn", "8h", 0.3902, 0.8902, 0], ["In", "4a", 0, 0, 0.25]], "relaxed_in": "r²SCAN", "starting_structure": "a calculated one from the Alexandria database"}, "values": {"magnetic_order": "ferromagnetic", "kind_of_order_is_decided_in_this_method": true, "net_moment_μB_per_formula_unit": 0.06, "magnetisation_T": 0.003, "site_moments_μB": {"In": 0.09}, "spin_polarisation_at_fermi_level_percent": -22, "list_of_orders": [{"order": "parallel spins", "energy_meV_per_magnetic_atom": 0}, {"order": "no moments", "energy_meV_per_magnetic_atom": 16.1}]}, "ground_state": {"method": "r²SCAN", "program": "dft", "energy_above_hull_meV_per_atom": 0}, "notes_on_the_results": {"notes": ["By their coarse meshes of k-points, the list's energies can be several meV off.", "The polarisation is averaged over about 0.1 eV, and is negative since it favours the minority spin.", "DFT often gives a metal weak moments that the real one lacks, so this one's may not be real.", "This is the lowest state found from seven collinear starts. The list's distances and energies, per In, are from rougher runs with fewer k-points, on the structure relaxed from parallel spins. With the full k-points, and relaxed only where that promised a gain, the best other state lies 10.4 meV per In higher."]}}